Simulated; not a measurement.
{"formula": "Ca3NiTiO6", "space_group": "R-3c", "property": "phonon spectrum", "method": {"name": "harmonic phonons by finite displacements in r²SCAN+U", "program": "The DFT code for the forces and phonopy 4.13 for the interpolation, with our own scripts for the force constants and sums", "known_error": "In our tests of r²SCAN on magnetic insulators, mostly with a U, the highest optical frequency at Γ, without any longitudinal shift, was typically 1% from the measured one and at worst 35% (17 crystals), and the entropy, which lacks the spins' part, up to 22% too low (4)."}, "notes": ["The force constants are from frozen waves at 4 distinct wavevectors, on a superlattice that is at least 12 Å across.", "The LO–TO splitting is from Born charges and ε∞ found by perturbation theory with PBEsol+U, on the crystal as relaxed in PBEsol+U, with a U of 6.2 eV on Ni, so the longitudinal modes and the highest frequency are less sure than the rest.", "The sums over the modes are given whether or not the crystal survives to each temperature, and leave out anharmonicity, thermal expansion and the spins' part.", "An instability between the calculated wavevectors could be missed, as could a weak one to a uniform strain.", "The Debye temperature is that of a Debye spectrum with the same mean frequency, and can lie far from the usual one, which rests on the sound waves.", "The dispersion's lines are in the reciprocal axes of the conventional cell, and run from Γ up to the wave that doubles the primitive cell. A point with * is interpolated, which is least sure for the lowest branches, and can make a real mode imaginary. At ζ = 0 the longitudinal modes have their shift for that direction.", "Wavevectors q are in the reciprocal axes of the conventional cell.", "The remaining notes are on the crystal's structure and ground state.", "In our tests on oxides of divalent Mn or Ni, the gap in r²SCAN with a U was mostly too narrow, by up to 1.8 eV.", "r²SCAN+U can choose the wrong magnetic order, or give one to a crystal that really has none."], "caution": "The crystal's structure or ground state is in some doubt; see the notes after the results.", "values": {"has_imaginary_modes": false, "highest_frequency_cm-1": 712, "optical_frequencies_at_gamma_cm-1": [95, 124, 124, 126, 126, 151, 151, 157, 173, 174, 187, 190, 190, 190, 190, 198, 206, 206, 221, 221, 224, 226, 242, 242, 246, 246, 248, 248, 252, 253, 269, 269, 278, 287, 288, 288, 305, 325, 325, 374, 387, 392, 392, 400, 400, 427, 427, 431, 431, 480, 480, 480, 500, 512, 537, 537, 558, 558, 563, 588, 588, 697, 705], "frequencies_at_zone_boundary_cm-1": {"q = (0, 1/2, 1)": [80, 105, 105, 109, 120, 133, 134, 138, 140, 142, 149, 160, 162, 180, 191, 196, 196, 199, 203, 204, 207, 212, 216, 218, 228, 230, 232, 237, 239, 258, 258, 261, 264, 267, 269, 281, 286, 291, 297, 300, 325, 333, 372, 389, 389, 397, 410, 412, 422, 440, 443, 443, 490, 491, 492, 499, 503, 521, 560, 563, 585, 586, 651, 658, 695, 712], "q = (1/2, 0, 1/2)": [87, 87, 109, 109, 127, 127, 138, 138, 146, 146, 160, 160, 169, 169, 185, 185, 199, 199, 199, 199, 206, 206, 219, 219, 225, 225, 233, 233, 243, 243, 259, 259, 266, 266, 276, 276, 294, 294, 313, 313, 334, 334, 383, 383, 395, 395, 413, 413, 428, 428, 446, 446, 486, 486, 499, 499, 516, 516, 556, 556, 572, 572, 653, 653, 703, 703], "q = (0, 0, 3/2)": [102, 102, 127, 127, 127, 127, 142, 142, 142, 142, 151, 151, 176, 176, 176, 176, 199, 199, 210, 210, 210, 210, 217, 217, 217, 217, 230, 230, 260, 260, 260, 260, 260, 260, 282, 282, 308, 308, 308, 308, 326, 326, 378, 378, 378, 378, 388, 388, 437, 437, 437, 437, 494, 494, 502, 502, 502, 502, 606, 606, 612, 612, 612, 612, 705, 705]}, "dispersion_cm-1": {"(ζ, 0, 0)": {"ζ = 0": [0, 0, 0, 95, 124, 126, 126, 130, 151, 153, 157, 173, 174, 187, 190, 190, 190, 190, 198, 206, 206, 221, 221, 224, 226, 242, 245, 246, 246, 248, 252, 253, 269, 269, 278, 287, 288, 288, 305, 318, 325, 341, 374, 387, 392, 392, 400, 426, 427, 427, 431, 470, 480, 481, 500, 500, 512, 537, 537, 558, 563, 588, 588, 675, 697, 705], "ζ = 3/4*": [84, 102, 106, 117, 118, 123, 130, 135, 138, 147, 154, 162, 170, 178, 181, 184, 186, 199, 203, 211, 213, 218, 219, 222, 227, 227, 231, 244, 248, 249, 249, 256, 260, 269, 276, 279, 286, 286, 306, 325, 329, 329, 382, 384, 393, 397, 397, 410, 416, 428, 445, 448, 488, 491, 492, 494, 508, 517, 561, 564, 591, 600, 647, 650, 696, 711], "ζ = 3/2": [80, 105, 105, 109, 120, 133, 134, 138, 140, 142, 149, 160, 162, 180, 191, 196, 196, 199, 203, 204, 207, 212, 216, 218, 228, 230, 232, 237, 239, 258, 258, 261, 264, 267, 269, 281, 286, 291, 297, 300, 325, 333, 372, 389, 389, 397, 410, 412, 422, 440, 443, 443, 490, 491, 492, 499, 503, 521, 560, 563, 585, 586, 651, 658, 695, 712]}, "(ζ, ζ, 0)": {"ζ = 0": [0, 0, 0, 95, 124, 126, 126, 130, 151, 153, 157, 173, 174, 187, 190, 190, 190, 190, 198, 206, 206, 221, 221, 224, 226, 242, 245, 246, 246, 248, 252, 253, 269, 269, 278, 287, 288, 288, 305, 318, 325, 341, 374, 387, 392, 392, 400, 426, 427, 427, 431, 470, 480, 481, 500, 500, 512, 537, 537, 558, 563, 588, 588, 675, 697, 705], "ζ = 1/3*": [75, 83, 106, 114, 124, 129, 130, 134, 144, 149, 161, 170, 171, 176, 180, 191, 195, 197, 200, 207, 208, 214, 217, 220, 226, 227, 232, 236, 239, 248, 250, 259, 262, 270, 275, 281, 284, 291, 299, 320, 329, 330, 376, 391, 394, 396, 397, 418, 421, 439, 439, 454, 488, 492, 494, 499, 501, 524, 550, 558, 577, 592, 636, 664, 696, 711], "ζ = 1/2": [80, 105, 105, 109, 120, 133, 134, 138, 140, 142, 149, 160, 162, 180, 191, 196, 196, 199, 203, 204, 207, 212, 216, 218, 228, 230, 232, 237, 239, 258, 258, 261, 264, 267, 269, 281, 286, 291, 297, 300, 325, 333, 372, 389, 389, 397, 410, 412, 422, 440, 443, 443, 490, 491, 492, 499, 503, 521, 560, 563, 585, 586, 651, 658, 695, 712]}, "(0, 0, ζ)": {"ζ = 0": [0, 0, 0, 105, 124, 124, 126, 126, 151, 151, 173, 173, 174, 187, 190, 190, 190, 190, 198, 206, 206, 221, 221, 224, 237, 242, 242, 246, 246, 248, 248, 253, 269, 269, 278, 287, 288, 288, 305, 325, 325, 356, 374, 392, 392, 400, 400, 427, 427, 431, 431, 433, 480, 480, 481, 500, 537, 537, 558, 558, 563, 588, 588, 681, 697, 705], "ζ = 3/4*": [86, 86, 104, 107, 114, 114, 139, 139, 151, 151, 157, 157, 160, 170, 186, 186, 187, 190, 190, 200, 206, 216, 221, 221, 230, 242, 242, 247, 247, 250, 255, 255, 265, 270, 270, 272, 292, 292, 314, 314, 323, 340, 389, 389, 393, 399, 399, 411, 411, 424, 445, 445, 487, 488, 488, 488, 518, 518, 557, 567, 567, 622, 622, 667, 698, 709], "ζ = 3/2": [102, 102, 127, 127, 127, 127, 142, 142, 142, 142, 151, 151, 176, 176, 176, 176, 199, 199, 210, 210, 210, 210, 217, 217, 217, 217, 230, 230, 260, 260, 260, 260, 260, 260, 282, 282, 308, 308, 308, 308, 326, 326, 378, 378, 378, 378, 388, 388, 437, 437, 437, 437, 494, 494, 502, 502, 502, 502, 606, 606, 612, 612, 612, 612, 705, 705]}}, "density_of_states": {"bin_width_cm-1": 40, "percent_of_modes": [0, 1, 5, 10, 11, 14, 11, 7, 3, 6, 7, 2, 8, 3, 4, 1, 2, 3]}, "mean_frequency_cm-1": 316, "mean_frequency_by_element_cm-1": {"Ca": 220, "Ni": 169, "Ti": 323, "O": 388}, "debye_temperature_of_the_mean_frequency_K": 607, "widest_gap_cm-1": 15, "branch_groups": [{"branches": 42, "range_cm-1": [0, 356], "kinetic_energy_percent": {"Ca": 41, "O": 38, "Ni": 14}}, {"branches": 10, "range_cm-1": [371, 470], "kinetic_energy_percent": {"O": 72, "Ti": 18}}, {"branches": 12, "range_cm-1": [480, 681], "kinetic_energy_percent": {"O": 89}}, {"branches": 2, "range_cm-1": [695, 712], "kinetic_energy_percent": {"O": 98}}], "zero_point_energy_meV_per_atom": 58.8, "vibrational_free_energy_meV_per_atom": {"50 K": 59, "100 K": 57, "200 K": 48, "298 K": 31, "600 K": -60, "1000 K": -237}, "vibrational_entropy_J_per_K_mol_atoms": {"50 K": 0.9, "100 K": 4.5, "200 K": 13.2, "298 K": 20.6, "600 K": 36.0, "1000 K": 48.3}, "isochoric_heat_capacity_J_per_K_mol_atoms": {"50 K": 2.5, "100 K": 8.6, "200 K": 16.5, "298 K": 20.2, "600 K": 23.5, "1000 K": 24.4}, "isochoric_specific_heat_at_298_K_J_per_g_K": 0.687, "mean_on_site_force_constant_N_per_m": {"Ca": 131, "Ni": 125, "Ti": 367, "O": 166}, "rms_displacement_along_one_axis_at_298_K_Å": {"Ca": 0.078, "Ni": 0.086, "Ti": 0.067, "O": 0.086}, "rms_displacement_along_one_axis_at_0_K_Å": {"Ca": 0.047, "Ni": 0.045, "Ti": 0.039, "O": 0.059}, "rms_displacement_by_axis_at_298_K_Å": {"Ca": {"c": 0.076, "perpendicular to c": 0.078}, "Ni": {"c": 0.074, "perpendicular to c": 0.091}, "Ti": {"c": 0.066, "perpendicular to c": 0.067}, "O": {"c": 0.082, "perpendicular to c": 0.088}}}, "structure": {"cell": {"a": 9.265, "c": 10.594}, "sites": [["Ca", "18e", 0.3568, 0, 0.25], ["Ni", "6a", 0, 0, 0.25], ["Ti", "6b", 0, 0, 0], ["O", "36f", 0.0315, 0.1827, 0.3897]], "relaxed_in": "r²SCAN+U (U = 2.4 eV on Ni and 1.4 eV on Ti)", "starting_structure": "a calculated one from the Materials Project"}, "ground_state": {"method": "r²SCAN+U", "program": "dft", "energy_above_hull_meV_per_atom": 68, "magnetic_order": "ferromagnetic", "kind_of_order_is_decided_in_this_method": false}, "notes_on_the_results": {"notes": ["The optical frequencies at Γ are without the shift of the longitudinal modes, which takes none above the highest.", "The zone's boundary is listed only where a wave doubles the cell. The softest mode there has 51% of its kinetic energy on Ni, 30% on Ti and 13% on O, and moves the atoms mostly along c. Ni moves furthest.", "The forces are those of its calculated ferromagnetic order at 0 K.", "The remaining notes are on the crystal's structure and ground state.", "The magnetic order is undecided, since the lowest states are too close to rank with confidence."]}, "run_times": {"this_property": ["r²SCAN+U single point, 58 runs (spin-polarised): from 15 s (22 atoms, 128 k-points) to 2.6 min (44 atoms, 4×4×4 k-mesh) on 16 vCPUs, summing to 98 min.", "PBEsol+U single point, 9 runs (22 atoms, spin-polarised): from 16 s to 2.3 min (both of those: 54 k-points) on 4 vCPUs, summing to 9.0 min.", "PBEsol+U search for the lowest filling of the orbitals, 2 runs (22 atoms, 3×3×3 k-mesh, spin-polarised, light settings): 26 s to 1.9 min each on 4 vCPUs (Intel Xeon).", "PBEsol+U relaxation (22 atoms, 54 k-points, spin-polarised, 6 steps): 18 s on 16 vCPUs (AMD EPYC).", "PBEsol+U single point with band energies, 4 runs (22 atoms, 175 k-points, spin-polarised): from 13 s (bands at 19 k-points) to 19 s (bands at 25 k-points) on 16 vCPUs (AMD EPYC), summing to 67 s.", "PBEsol+U DFPT permittivity and Born charges with their ground state (22 atoms, 54 k-points, further k-points of its own for the field's response, spin-polarised): 52 s on 16 vCPUs (AMD EPYC).", "phonopy, phonon spectrum and thermal properties from given force constants (22 atoms): 4 s on 4 vCPUs (AMD EPYC).", "phonopy, phonon density of states from given force constants (22 atoms): 2 s on 4 vCPUs (AMD EPYC).", "phonopy, phonon dispersion from given force constants (22 atoms): 2 s on 4 vCPUs (AMD EPYC).", "Together these used 27 vCPU-hours."]}}